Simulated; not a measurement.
{"formula": "Rb4LiNp3O12", "space_group": "I4/mmm", "property": "Mössbauer parameters", "of": {"nucleus": "237Np"}, "method": {"name": "r²SCAN", "program": "dft", "known_error": "In our tests its isomer shifts missed 6 measured ones by 6 mm/s on average, of a range of 92."}, "notes": ["The parameters are for atoms at rest. They are calculated with harder PAW data than usual. Velocities are for the γ ray of 59.54 keV. They are calculated without the U, on the structure and in the magnetic order that r²SCAN+U gave. The coupling is eQVzz, for the ground level's tabulated quadrupole moment Q of +3886 mb (Stone, IAEA, INDC(NDS)-0833, 2021). A site's number counts its element's sites in the structure's order.", "The isomer shift is against NpAl₂, from the density at the nucleus by a straight line that is fitted to the measured shifts of 6 sites. So few sites, of which only one is in a metal, make the known error itself unsure. The one of Np(VI) was missed by 16 mm/s when it was left out of the fit. We haven't compared this nucleus's calculated couplings with measured ones.", "Spin–orbit coupling is left out, which can move the gradients at and beside Np. In our tests it moved some heavy elements' by next to nothing, and Bi's in Bi₂Se₃ by over half.", "The gradients are those of the magnetic state, whose order, uneven filling of the orbitals or slight distortion can give a site a gradient or an asymmetry that the structure's symmetry forbids.", "The remaining notes are on the crystal's structure and ground state.", "The ground state's moments on neptunium are the spins alone, without the orbital moments that spin–orbit coupling brings. The real moments on neptunium, and their order, may be quite different, or they may vanish.", "With spin–orbit coupling a gap in r²SCAN+U is usually too narrow, so it needn't be nearer the real one than the gap without.", "r²SCAN+U can choose the wrong magnetic order, or give one to a crystal that really has none.", "With a U, an order of the f orbitals can distort a crystal far more than it really does."], "caution": "The crystal's structure or ground state is in some doubt; see the notes after the results.", "structure": {"cell": {"a": 8.621, "c": 8.605}, "sites": [["Rb", "8f", 0.25, 0.25, 0.25], ["Li", "2a", 0, 0, 0], ["Np", "2b", 0, 0, 0.5], ["Np", "4c", 0, 0.5, 0], ["O", "4d", 0, 0.5, 0.25], ["O", "4e", 0, 0, 0.282], ["O", "8i", 0.2825, 0, 0], ["O", "8j", 0.2574, 0.5, 0]], "relaxed_in": "r²SCAN+U (U = 1 eV on Np)", "starting_structure": "a calculated one from the Alexandria database"}, "values": {"sites": {"Np1": {"isomer_shift_mm_per_s": -81, "quadrupole_coupling_mm_per_s": null}, "Np2": {"isomer_shift_mm_per_s": -57, "quadrupole_coupling_mm_per_s": null}}, "mean_isomer_shift_mm_per_s": -65}, "ground_state": {"method": "r²SCAN+U", "program": "dft", "energy_above_hull_meV_per_atom": 13, "magnetic_order": "antiferromagnetic"}, "notes_on_the_results": {"notes": ["At Np1 the calculation gives a quadrupole coupling eQVzz of +160.81 mm/s, from Vzz = +82.2 along c (towards a neighbouring O) and η = 0, with Vzz in 10²¹ V/m².", "At Np2 the calculation gives a quadrupole coupling eQVzz of +125.80 mm/s, from Vzz = +64.3 at right angles to c (towards a neighbouring O) and η = 0.15, with Vzz in 10²¹ V/m².", "No quadrupole coupling is given as a value, since the f shell may be partly filled, and this calculation can't be relied on for which of its orbitals are filled.", "No hyperfine field is given, since at Np it usually comes mostly from the 5f electrons' orbital moment, which needs spin–orbit coupling.", "The remaining notes are on the crystal's structure and ground state.", "The crystal's relaxation began in space group Im-3m with 20 atoms in the primitive cell, and didn't keep that symmetry.", "The electrons with a U may settle in several states, and this is the lowest that a search found in this cell."]}, "run_times": {"this_property": ["r²SCAN single point (20 atoms, 3×3×3 k-mesh, spin-polarised): 52 s on 4 vCPUs (Intel Xeon).", "r²SCAN single point (20 atoms, 5×5×5 k-mesh, spin-polarised): 40 s on 16 vCPUs (Intel Xeon).", "r²SCAN single point with electric field gradients (20 atoms, 5×5×5 k-mesh, spin-polarised, 800 eV cutoff): 2.1 min on 16 vCPUs (Intel Xeon).", "Together these used 48 vCPU-minutes."]}}